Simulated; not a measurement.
{"formula": "SrTiPt2Al", "space_group": "I-4m2", "property": "optical response and colour of a metal", "method": {"name": "r²SCAN", "program": "dft", "known_error": "In our tests on 21 metals, its reflectance near 633 nm missed the measured one by 4 percentage points in the median, but by 19 to 28 in copper, TiN and AuAl₂, and in an earlier test by 38 in VN."}, "notes": ["The spectrum is that of independent particles, without local fields or spin–orbit coupling. The free electrons' damping isn't calculated, but taken as 0.1 eV. The transitions between bands are smeared by 0.1 eV, and their lifetimes, which would smooth peaks and dips, are left out.", "A reflectance is a flat surface's at normal incidence, and the colour is that of its mirror reflection in daylight. They and ε are means over polarisations. The film is free-standing and has that mean ε, and the sunlight is AM1.5G. The sphere is far smaller than the wavelength, and a value for a range is a mean over photon energy.", "The lowest plasmon is taken as the first energy at which ε₁ rises through zero with an ε₂ under 2, or under 5 if that zero is sharp. The strongest peak of energy loss can lie far higher. Over 8 eV ε₁ often grazes zero, so the plasmon can be many eV wide, and another zero could have counted. Its energy hasn't been tested against measurement."], "values": {"unscreened_plasma_energy_of_free_electrons_eV": 3.02, "least_unscreened_plasma_energy_over_polarisations_eV": 2.19, "polarisation_of_plasmon_and_onset": "across c", "lowest_plasmon_eV": 10.83, "interband_onset_eV": null, "reflectance_percent": {"450 nm": 52, "550 nm": 51, "633 nm": 48, "650 nm": 49}, "permittivity_at_633_nm": {"ε1": 3.6, "ε2": 17}, "interband_ε2": {"0.5 eV": 61, "0.75 eV": 24, "1 eV": 26, "1.25 eV": 20, "1.5 eV": 16, "2 eV": 17, "3 eV": 11, "5 eV": 7.8}, "colour_CIELAB": {"L*": 76, "a*": -1, "b*": -2, "C*": 2}, "sunlight_absorbed_by_an_opaque_piece_percent": 48, "daylight_through_a_10_nm_film_percent": 25, "width_of_hyperbolic_range_eV": 0.0, "absorption_of_a_small_sphere_in_water_um2_per_um3": {"400 to 700 nm": 17, "700 to 1350 nm": 6.3}, "mean_interband_ε2_from_800_to_2500_nm": 25}, "structure": {"cell": {"a": 4.2, "c": 11.476}, "sites": [["Sr", "2a", 0, 0, 0], ["Ti", "2c", 0, 0.5, 0.25], ["Pt", "4e", 0, 0, 0.3794], ["Al", "2d", 0, 0.5, 0.75]], "relaxed_in": "r²SCAN", "starting_structure": "a calculated one from the Alexandria database"}, "ground_state": {"method": "r²SCAN", "program": "dft", "energy_above_hull_meV_per_atom": 29, "magnetic_order": "none"}, "notes_on_the_results": {"notes": ["The free electrons' plasma energy is 3.02 eV (3.4 across c and 2.2 along c). The plasmon is given for light polarised across c, where the crystal conducts best. That polarisation's ε₁ first rises through zero at 1.00 eV, but with an ε₂ of 22 that is too damped to count as a plasmon. The lowest zero that is sharp, or has little loss, is the plasmon at 10.83 eV.", "Up to 8 eV, the mean ε₂ of the transitions between bands has a local peak of 13 at 3.5 eV. For light polarised across c, the ε₂ of the transitions between bands is already over 1 at 0.3 eV, the lowest energy that is looked at, so no onset is given. A clear window, in which it stays under 1 just above the plasmon, is looked for only where the plasmon lies under 5 eV.", "At 633 nm, depending on the polarisation, it reflects 47% across c and 50% along c, a contrast of 2 points by the unrounded values.", "Between 0.5 and 5 eV, a small sphere of it in water absorbs with its most prominent peak at 3.20 eV, where its cross-section for each volume is 41 μm² per μm³ and ε is −1.5 + 6.3i for the polarisation that absorbs most. By 5 eV that cross-section has risen further, to 59. The sphere's plasmon needs ε₁ near −3.5 and a small ε₂.", "From 3.48 eV to 4.59 eV, ε₁ is negative for one polarisation and positive for another, and that is the widest of several such stretches. But to count as hyperbolic it has to be larger in size than ε₂ in both, and no such range is 0.05 eV wide. Within that stretch it comes nearest at 3.84 eV, where ε is 3.5 + 7.0i across c and −8.9 + 9.6i along c."]}, "run_times": {"this_property": ["r²SCAN single point with independent-particle optics (5 atoms, 576 k-points, 82 bands, k·p interpolation between the k-points): 54 s on 4 vCPUs (Intel Xeon)."]}}